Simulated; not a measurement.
{"formula": "HgGeSe", "space_group": "Pmn2_1", "property": "Pockels effect", "method": {"name": "r²SCAN perturbation theory for χ⁽²⁾, the Raman tensors and the Born charges, and r²SCAN+rVV10 finite displacements for the vibrations at Γ, in a clamped cell at 0 K and at low optical frequency", "program": "The DFT code, with our own scripts for combining those by Veithen, Gonze and Ghosez's formula", "known_error": "In our tests on three crystals whose gaps in r²SCAN are under 1.5 eV, CdSe's r was 0.9 times the measured one, GaAs's 1.4 times, and CuCl's had the wrong sign."}, "notes": ["r is in Voigt's notation, with x, y and z along a, b and c. Symmetry gives the entries that aren't listed, and all change sign in the inverted crystal.", "Each largest value is over all polarisations of the light and directions of the field. The field's sense, which isn't given, is the one that makes r positive, and its parts' signs follow that.", "A field E changes the refractive index n by −n³rE/2.", "The tests that give the known error had no compound of Hg.", "The values leave out spin–orbit coupling."], "caution": "The crystal's structure or ground state is in some doubt; see the notes after the results.", "structure": {"cell": {"a": 3.644, "b": 7.457, "c": 5.806}, "sites": [["Hg", "2a", 0, 0.0284, 0], ["Ge", "2a", 0, 0.6318, 0.353], ["Se", "2a", 0, 0.6026, 0.7954]], "relaxed_in": "r²SCAN+rVV10", "starting_structure": "a calculated one from the Alexandria database"}, "values": {"largest_r_pm_per_V": 8.35, "largest_n3r_pm_per_V": 460, "largest_n3r_over_the_permittivity_along_the_field_pm_per_V": 18.6, "of_the_largest_r": {"light_polarised": "along c", "field": "along c", "electrons_part_pm_per_V": 1.19, "ions_part_pm_per_V": 7.16, "clamped_permittivity_along_the_field": 24.8, "vibrations_that_give_most": [{"frequency_cm-1": 158, "part_pm_per_V": 6.64, "kinetic_energy": "51% on Ge and 49% on Se"}, {"frequency_cm-1": 71, "part_pm_per_V": 0.81, "kinetic_energy": "49% on Se and 42% on Ge"}]}, "r_pm_per_V": {"r33": 8.35, "r13": 2.7, "r23": 0.66, "r42": 0.26, "r51": -0.09}, "electrons_parts_pm_per_V": {"r33": 1.19, "r13": 0.25, "r23": 0.05, "r42": 0.05, "r51": 0.21}, "ions_parts_pm_per_V": {"r33": 7.16, "r13": 2.45, "r23": 0.61, "r42": 0.22, "r51": -0.3}, "refractive_indices_for_light_polarised": {"along a": 3.485, "along b": 3.776, "along c": 3.805}}, "ground_state": {"method": "r²SCAN+rVV10", "program": "dft", "energy_above_hull_meV_per_atom": 83, "magnetic_order": "none"}, "notes_on_the_results": {"notes": ["The electrons' response keeps r²SCAN's own gap, which is about 0.9 eV on its k-mesh, though a mesh can miss the band edges. The cell is clamped, as above its acoustic resonances, so the part that a piezoelectric strain adds is left out.", "The product n³r is largest for about the same light and field as r.", "The ratio of n³r to the clamped permittivity along the field is largest for about the same light and field as r.", "The remaining notes are on the crystal's structure and ground state.", "The crystal's relaxation moved far from the starting structure.", "Another structure of this formula, one from Alexandria in space group P2_1/m, lies 12 meV per atom below the crystal.", "In r²SCAN+rVV10, a gap as narrow as this crystal's is often half the real one, or less."]}, "run_times": {"this_property": ["r²SCAN DFPT Raman tensors and χ⁽²⁾ with their ground state (6 atoms, 84 k-points, 1,200-point k-mesh for the density and further k-points of its own for the field's response): 14 min on 16 vCPUs (AMD EPYC).", "r²SCAN+rVV10 finite-difference Γ-point phonons with their ground state (6 atoms, 144 k-points): 53 s on 16 vCPUs (AMD EPYC).", "r²SCAN DFPT permittivity and Born charges with their ground state (6 atoms, 144 k-points, 576-point k-mesh for the density and further k-points of its own for the field's response): 54 s on 16 vCPUs (AMD EPYC).", "Together these used 4.1 vCPU-hours."]}}